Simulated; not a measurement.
{"formula": "Na2Mg(CO3)2", "space_group": "R-3", "property": "infrared spectrum", "method": {"name": "r²SCAN, from the harmonic vibrations at Γ and the Born charges", "program": "dft", "known_error": "In our tests of r²SCAN on 200 measured infrared and Raman lines of 41 crystals, half of the frequencies were within 1.6% and nine in ten within 7%, soft ones worst, but no intensity was compared with a measurement."}, "notes": ["By symmetry, the optical modes are 5Ag + 5Eg, seen in Raman spectra alone; and 5Au + 5Eu, seen in infrared spectra alone.", "Only a few kinds of bond are examined in naming a mode's motion, so it may also stretch others.", "The lines are at their harmonic, transverse frequencies. Stability away from Γ wasn't calculated. Intensities are areas, averaged over directions and for a mole of the formula as it's written. A relative one has the largest as 100, and is null where symmetry forbids the line. Brackets give the direction of the field that is absorbed. Only the main shares of the kinetic energy are given.", "The remaining notes are on the crystal's structure and ground state.", "The gap in r²SCAN is typically 20 to 30% too narrow, by our tests."], "values": {"infrared_active_lines": 10, "strongest_line_cm-1": 1450, "its_intensity_km_per_mol": 4741, "total_intensity_km_per_mol": 6577, "highest_polar_longitudinal_frequency_cm-1": 1591, "lines": [{"frequency_cm-1": 108, "symmetry": "Eg", "relative_intensity": null, "raman_active": true, "kinetic_energy": "O 81%", "motion": "shifts CO₃ groups"}, {"frequency_cm-1": 130, "symmetry": "Ag", "relative_intensity": null, "raman_active": true, "kinetic_energy": "Na 72%, O 28%"}, {"frequency_cm-1": 137, "symmetry": "Au (∥ c)", "relative_intensity": 4, "raman_active": false, "kinetic_energy": "O 51%, Na 44%"}, {"frequency_cm-1": 194, "symmetry": "Eu (⊥ c)", "relative_intensity": 5, "raman_active": false, "kinetic_energy": "Na 62%, O 30%"}, {"frequency_cm-1": 201, "symmetry": "Ag", "relative_intensity": null, "raman_active": true, "kinetic_energy": "O 71%, Na 24%"}, {"frequency_cm-1": 215, "symmetry": "Eg", "relative_intensity": null, "raman_active": true, "kinetic_energy": "Na 61%, O 36%"}, {"frequency_cm-1": 250, "symmetry": "Eu (⊥ c)", "relative_intensity": 3, "raman_active": false, "kinetic_energy": "O 63%, Mg 24%", "motion": "turns CO₃ groups"}, {"frequency_cm-1": 262, "symmetry": "Au (∥ c)", "relative_intensity": 1, "raman_active": false, "kinetic_energy": "O 68%, Na 28%", "motion": "turns CO₃ groups"}, {"frequency_cm-1": 277, "symmetry": "Eg", "relative_intensity": null, "raman_active": true, "kinetic_energy": "O 64%, Na 30%"}, {"frequency_cm-1": 320, "symmetry": "Ag", "relative_intensity": null, "raman_active": true, "kinetic_energy": "O 79%, C 18%", "motion": "shifts CO₃ groups"}, {"frequency_cm-1": 350, "symmetry": "Eu (⊥ c)", "relative_intensity": 19, "raman_active": false, "kinetic_energy": "Mg 57%, O 39%", "motion": "stretches Mg–O"}, {"frequency_cm-1": 389, "symmetry": "Au (∥ c)", "relative_intensity": 3, "raman_active": false, "kinetic_energy": "Mg 84%", "motion": "stretches Mg–O"}, {"frequency_cm-1": 710, "symmetry": "Eg", "relative_intensity": null, "raman_active": true, "kinetic_energy": "O 92%", "motion": "bends CO₃ groups"}, {"frequency_cm-1": 714, "symmetry": "Eu (⊥ c)", "relative_intensity": 0, "raman_active": false, "kinetic_energy": "O 91%", "motion": "bends CO₃ groups"}, {"frequency_cm-1": 861, "symmetry": "Au (∥ c)", "relative_intensity": 3, "raman_active": false, "kinetic_energy": "C 79%, O 21%", "motion": "bends CO₃ groups"}, {"frequency_cm-1": 891, "symmetry": "Ag", "relative_intensity": null, "raman_active": true, "kinetic_energy": "C 78%, O 22%", "motion": "bends CO₃ groups"}, {"frequency_cm-1": 1110, "symmetry": "Au (∥ c)", "relative_intensity": 0, "raman_active": false, "kinetic_energy": "O 100%", "motion": "stretches C–O symmetrically"}, {"frequency_cm-1": 1112, "symmetry": "Ag", "relative_intensity": null, "raman_active": true, "kinetic_energy": "O 100%", "motion": "stretches C–O symmetrically"}, {"frequency_cm-1": 1419, "symmetry": "Eg", "relative_intensity": null, "raman_active": true, "kinetic_energy": "C 74%, O 26%", "motion": "stretches C–O antisymmetrically"}, {"frequency_cm-1": 1450, "symmetry": "Eu (⊥ c)", "relative_intensity": 100, "raman_active": false, "kinetic_energy": "C 74%, O 26%", "motion": "stretches C–O antisymmetrically"}]}, "structure": {"cell": {"a": 4.929, "c": 16.25}, "sites": [["Na", "6c", 0, 0, 0.1979], ["Mg", "3a", 0, 0, 0], ["C", "6c", 0, 0, 0.4097], ["O", "18f", 0.0432, 0.451, 0.2556]], "relaxed_in": "r²SCAN", "starting_structure": "a measured one from the Crystallography Open Database"}, "ground_state": {"method": "r²SCAN", "program": "dft", "energy_above_hull_meV_per_atom": 0, "magnetic_order": "none"}, "notes_on_the_results": {"notes": ["The Born charges, as means over directions and each element's atoms, are 1.11 for Na, 2.27 for Mg, 2.09 for C and −1.45 for O. A line's dipole needn't follow from the mean Born charges, since their principal values run from 0.44 to 2.92 for C and from −2.43 to −0.84 for O."]}, "run_times": {"this_property": ["r²SCAN DFPT Γ-point phonons, permittivity and Born charges with their ground state (11 atoms, 98 k-points, further k-points of its own for the field's response): 14 s on 16 vCPUs (AMD EPYC)."]}}